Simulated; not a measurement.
{"formula": "NbS", "space_group": "P6_3/mmc", "property": "optical response and colour of a metal", "method": {"name": "r²SCAN", "program": "dft", "known_error": "In our tests on 21 metals, its reflectance near 633 nm missed the measured one by 4 percentage points in the median, but by 19 to 28 in copper, TiN and AuAl₂, and in an earlier test by 38 in VN."}, "notes": ["The spectrum is that of independent particles, without local fields or spin–orbit coupling. The free electrons' damping isn't calculated, but taken as 0.1 eV. The transitions between bands are smeared by 0.1 eV, and their lifetimes, which would smooth peaks and dips, are left out.", "A reflectance is a flat surface's at normal incidence, and the colour is that of its mirror reflection in daylight. They and ε are means over polarisations. The film is free-standing and has that mean ε, and the sunlight is AM1.5G. The sphere is far smaller than the wavelength, and a value for a range is a mean over photon energy.", "The lowest plasmon is taken as the first energy at which ε₁ rises through zero with an ε₂ under 2, or under 5 if that zero is sharp. The strongest peak of energy loss can lie far higher. Over 8 eV ε₁ often grazes zero, so the plasmon can be many eV wide, and another zero could have counted. Its energy hasn't been tested against measurement."], "structure": {"cell": {"a": 3.299, "c": 6.624}, "sites": [["Nb", "2a", 0, 0, 0], ["S", "2c", "1/3", "2/3", 0.25]], "relaxed_in": "r²SCAN", "starting_structure": "a measured one from the Crystallography Open Database"}, "values": {"unscreened_plasma_energy_of_free_electrons_eV": 6.33, "least_unscreened_plasma_energy_over_polarisations_eV": 6.1, "polarisation_of_plasmon_and_onset": "none, as they are those of the mean ε", "lowest_plasmon_eV": 22.6, "interband_onset_eV": null, "reflectance_percent": {"450 nm": 60, "550 nm": 59, "633 nm": 60, "650 nm": 60}, "permittivity_at_633_nm": {"ε1": -5.7, "ε2": 20}, "interband_ε2": {"0.5 eV": 63, "0.75 eV": 43, "1 eV": 38, "1.25 eV": 21, "1.5 eV": 21, "2 eV": 19, "3 eV": 12, "5 eV": 4.9}, "plasmonic_quality_−ε1/ε2_at_633_nm": 0.29, "colour_CIELAB": {"L*": 81, "a*": 0, "b*": 0, "C*": 1}, "sunlight_absorbed_by_an_opaque_piece_percent": 32, "daylight_through_a_10_nm_film_percent": 22, "width_of_hyperbolic_range_eV": 0.0, "absorption_of_a_small_sphere_in_water_um2_per_um3": {"400 to 700 nm": 16, "700 to 1350 nm": 4.8}, "mean_interband_ε2_from_800_to_2500_nm": 34}, "ground_state": {"method": "r²SCAN", "program": "dft", "energy_above_hull_meV_per_atom": 77, "magnetic_order": "none"}, "notes_on_the_results": {"notes": ["The free electrons' plasma energy is 6.33 eV (6.4 across c and 6.1 along c). The mean ε₁ first rises through zero at 4.76 eV, but with an ε₂ of 5.1 that is too damped to count as a plasmon. The lowest zero that is sharp, or has little loss, is the plasmon at 22.60 eV.", "The mean ε₂ of the transitions between bands is already over 1 at 0.3 eV, the lowest energy that is looked at, so no onset is given. A clear window, in which it stays under 1 just above the plasmon, is looked for only where the plasmon lies under 5 eV.", "At 633 nm, by axis, ε is −2.4 + 21i across c and −12 + 19i along c. Depending on the polarisation, it reflects 56% across c and 68% along c, a contrast of 11 points by the unrounded values.", "Between 0.5 and 5 eV, a small sphere of it in water absorbs with its most prominent peak at 4.56 eV, where its cross-section for each volume is 73 μm² per μm³ and ε is −1.0 + 4.2i for the polarisation that absorbs most. The sphere's plasmon needs ε₁ near −3.5 and a small ε₂.", "From 3.58 eV to 4.33 eV, ε₁ is negative for one polarisation and positive for another, and that is the widest of several such stretches. But to count as hyperbolic it has to be larger in size than ε₂ in both, and no such range is 0.05 eV wide. Within that stretch it comes nearest at 3.84 eV, where ε is −3.5 + 6.7i across c and 3.7 + 8.2i along c."]}, "run_times": {"this_property": ["r²SCAN single point with independent-particle optics (4 atoms, 1,183 k-points, 30 empty bands): 3.4 min on 4 vCPUs (AMD EPYC)."]}}